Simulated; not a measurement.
{"material": "amorphous Ti₀.₆Zr₀.₄O₁.₂₂N₀.₅₂ on 4H-SiC", "family": "amorphous insulators on GaN and silicon carbide", "design": {"channel": "4H-SiC", "host": "Ti", "guest": "Zr", "share": 0.4, "nitrogen": 0.3}, "what": "one periodic stack of amorphous Ti₀.₆Zr₀.₄O₁.₂₂N₀.₅₂ and 4H-SiC(0001), with two interfaces", "formula": "Ti22Zr15C120H24N22O53Si120", "method": "Quenched from the melt with the learned potential PET-MAD, and partly relaxed in r²SCAN with the channel's inner planes held. The barriers use this stack's line-up, HSE06 edges for the channel, and dielectric-dependent PBE0 edges for the vibrating glass. The channel is two mirrored halves, whose backs are capped with hydrogen and face each other across a gap.", "check_against_measurements": {"summary": "Barriers for holes were compared with 18 photoemission values from three groups, mostly of simple oxides on GaN. A change of insulator within one group's values was 0.63 eV off, against 1.03 eV for predicting no change, but among the metal oxides alone it was hardly better than predicting no change. Barriers for electrons failed the same check (1.6 eV off, no better than no change), and oxynitrides, the interface's own dipole and the other properties are unchecked.", "properties": {"barrier for holes": {"bar": "missed, with an error in a change of 0.63 eV, where 0.5 was allowed and predicting no change gives 1.03", "least_change_taken_as_resolved": "0.65 eV"}}, "failed": {"barrier for electrons": "an error in a change of 1.63 eV, against a bar of 0.50 and 1.60 for predicting no change"}}, "known_limit": "Against 12 measured cases on GaN and SiC, ten of this method's conduction edges were within about 0.8 eV, as often high as low. MgO's was about 3 eV too low, and that of an oxide of Al and Ti 1.5 eV too high. So a change in the barrier for electrons between insulators was no better than predicting none.", "caveats": ["By our own rule, a cell is partly crystallised if its cations' strongest Bragg peak is over half a perfect crystal's. Glassy ones have 0.15 to 0.4 of it, and some lie between.", "The hybrid's gaps of these glasses can miss those of real films by about 2 eV either way. Silica's is 9.9 eV against a measured 8.9 (Afanas'ev and Stesmans, 2000), and MgO's barriers on GaN are 2.3 eV for holes and 0.1 for electrons, against a measured 1.2 and 2.8 (Supardan and colleagues, 2019)."], "quench_ps": 13.8, "partly_crystallised": false, "strongest_bragg_peak_of_the_cations": 0.394, "barriers_ev": {"electrons": -0.415, "holes": 0.532}, "r2scan_gap_at_one_k_point_ev": 2.026, "largest_force_left_ev_angstrom": 0.296, "structure_from_learned_potential": {"lattice_angstrom": [[9.228, 5.328, 0.0], [-9.228, 5.328, 0.0], [0.0, 0.0, 43.467]], "sites_fractional": [["Si", 0.0027, 0.5021, 0.6304], ["Si", 0.1708, 0.8408, 0.6316], ["Si", 0.006, 0.0057, 0.6323], ["Si", 0.1706, 0.34, 0.6289], ["Si", 0.3371, 0.6703, 0.6292], ["Si", 0.3393, 0.1746, 0.6293], ["Si", 0.5064, 0.5034, 0.6295], ["Si", 0.6668, 0.8354, 0.6314], ["Si", 0.4999, 0.0013, 0.6307], ["Si", 0.6731, 0.34, 0.6303], ["Si", 0.8426, 0.672, 0.632], ["Si", 0.835, 0.1693, 0.6293], ["C", 0.1695, 0.6718, 0.6167], ["C", 0.3358, 0.004, 0.616], ["C", 0.1696, 0.1708, 0.616], ["C", 0.3398, 0.5053, 0.6153], ["C", 0.503, 0.8373, 0.616], ["C", 0.5061, 0.3382, 0.6152], ["C", 0.6733, 0.6718, 0.6169], ["C", 0.836, 0.001, 0.6172], ["C", 0.6666, 0.169, 0.6165], ["C", 0.8383, 0.505, 0.6159], ["C", 0.0046, 0.8389, 0.6169], ["C", 0.0014, 0.3361, 0.6151], ["Si", 0.1668, 0.6678, 0.5728], ["Si", 0.3335, 0.0003, 0.5726], ["Si", 0.1666, 0.1668, 0.5726], ["Si", 0.3346, 0.5009, 0.5721], ["Si", 0.5007, 0.8341, 0.5725], ["Si", 0.5011, 0.3342, 0.5721], ["Si", 0.6682, 0.6677, 0.573], ["Si", 0.8339, 0.9997, 0.5731], ["Si", 0.6661, 0.167, 0.5727], ["Si", 0.834, 0.501, 0.5726], ["Si", 0.0007, 0.8342, 0.5731], ["Si", 0.9999, 0.3337, 0.5722], ["C", 0.1667, 0.5, 0.5582], ["C", 0.3333, 0.8333, 0.5582], ["C", 0.1667, 1.0, 0.5582], ["C", 0.3333, 0.3333, 0.5582], ["C", 0.5, 0.6667, 0.5582], ["C", 0.5, 0.1667, 0.5582], ["C", 0.6667, 0.5, 0.5582], ["C", 0.8333, 0.8333, 0.5582], ["C", 0.6667, 1.0, 0.5582], ["C", 0.8333, 0.3333, 0.5582], ["C", 0.0, 0.6667, 0.5582], ["C", 0.0, 0.1667, 0.5582], ["Si", 0.1667, 0.5, 0.5146], ["Si", 0.3333, 0.8333, 0.5146], ["Si", 0.1667, 1.0, 0.5146], ["Si", 0.3333, 0.3333, 0.5146], ["Si", 0.5, 0.6667, 0.5146], ["Si", 0.5, 0.1667, 0.5146], ["Si", 0.6667, 0.5, 0.5146], ["Si", 0.8333, 0.8333, 0.5146], ["Si", 0.6667, 1.0, 0.5146], ["Si", 0.8333, 0.3333, 0.5146], ["Si", 0.0, 0.6667, 0.5146], ["Si", 0.0, 0.1667, 0.5146], ["C", 0.1667, 0.6667, 0.5001], ["C", 0.3333, 0.0, 0.5001], ["C", 0.1667, 0.1667, 0.5001], ["C", 0.3333, 0.5, 0.5001], ["C", 0.5, 0.8333, 0.5001], ["C", 0.5, 0.3333, 0.5001], ["C", 0.6667, 0.6667, 0.5001], ["C", 0.8333, 0.0, 0.5001], ["C", 0.6667, 0.1667, 0.5001], ["C", 0.8333, 0.5, 0.5001], ["C", 0.0, 0.8333, 0.5001], ["C", 0.0, 0.3333, 0.5001], ["Si", 0.1667, 0.6667, 0.4567], ["Si", 0.3333, 0.0, 0.4567], ["Si", 0.1667, 0.1667, 0.4567], ["Si", 0.3333, 0.5, 0.4567], ["Si", 0.5, 0.8333, 0.4567], ["Si", 0.5, 0.3333, 0.4567], ["Si", 0.6667, 0.6667, 0.4567], ["Si", 0.8333, 0.0, 0.4567], ["Si", 0.6667, 0.1667, 0.4567], ["Si", 0.8333, 0.5, 0.4567], ["Si", 0.0, 0.8333, 0.4567], ["Si", 0.0, 0.3333, 0.4567], ["C", 1.0, 0.5, 0.4423], ["C", 0.1667, 0.8333, 0.4423], ["C", 0.0, 0.0, 0.4423], ["C", 0.1667, 0.3333, 0.4423], ["C", 0.3333, 0.6667, 0.4423], ["C", 0.3333, 0.1667, 0.4423], ["C", 0.5, 0.5, 0.4423], ["C", 0.6667, 0.8333, 0.4423], ["C", 0.5, 1.0, 0.4423], ["C", 0.6667, 0.3333, 0.4423], ["C", 0.8333, 0.6667, 0.4423], ["C", 0.8333, 0.1667, 0.4423], ["Si", 1.0, 0.5, 0.3988], ["Si", 0.1667, 0.8333, 0.3988], ["Si", 0.0, 0.0, 0.3988], ["Si", 0.1667, 0.3333, 0.3988], ["Si", 0.3333, 0.6667, 0.3988], ["Si", 0.3333, 0.1667, 0.3988], ["Si", 0.5, 0.5, 0.3988], ["Si", 0.6667, 0.8333, 0.3988], ["Si", 0.5, 1.0, 0.3988], ["Si", 0.6667, 0.3333, 0.3988], ["Si", 0.8333, 0.6667, 0.3988], ["Si", 0.8333, 0.1667, 0.3988], ["C", 0.1667, 0.6667, 0.3842], ["C", 0.3333, 0.0, 0.3842], ["C", 0.1667, 0.1667, 0.3842], ["C", 0.3333, 0.5, 0.3842], ["C", 0.5, 0.8333, 0.3842], ["C", 0.5, 0.3333, 0.3842], ["C", 0.6667, 0.6667, 0.3842], ["C", 0.8333, 0.0, 0.3842], ["C", 0.6667, 0.1667, 0.3842], ["C", 0.8333, 0.5, 0.3842], ["C", 0.0, 0.8333, 0.3842], ["C", 0.0, 0.3333, 0.3842], ["H", 0.1667, 0.6667, 0.3596], ["H", 0.3333, 0.0, 0.3596], ["H", 0.1667, 0.1667, 0.3596], ["H", 0.3333, 0.5, 0.3596], ["H", 0.5, 0.8333, 0.3596], ["H", 0.5, 0.3333, 0.3596], ["H", 0.6667, 0.6667, 0.3596], ["H", 0.8333, 0.0, 0.3596], ["H", 0.6667, 0.1667, 0.3596], ["H", 0.8333, 0.5, 0.3596], ["H", 0.0, 0.8333, 0.3596], ["H", 0.0, 0.3333, 0.3596], ["Si", 0.9994, 0.5043, 0.0011], ["Si", 0.167, 0.8379, 0.0001], ["Si", 0.9961, 0.0027, 0.9999], ["Si", 0.1623, 0.3362, 0.9992], ["Si", 0.3334, 0.6716, 0.0004], ["Si", 0.3316, 0.1698, 0.9992], ["Si", 0.4991, 0.5038, 0.9999], ["Si", 0.6653, 0.8367, 0.9996], ["Si", 0.5002, 0.0034, 0.9999], ["Si", 0.6642, 0.3371, 0.9988], ["Si", 0.8301, 0.6695, 0.9997], ["Si", 0.8313, 0.1691, 0.9996], ["C", 0.1659, 0.6705, 0.0148], ["C", 0.3335, 0.0042, 0.014], ["C", 0.1651, 0.1694, 0.0135], ["C", 0.3316, 0.5022, 0.0136], ["C", 0.5002, 0.8375, 0.0148], ["C", 0.4976, 0.3361, 0.0139], ["C", 0.6648, 0.6698, 0.0144], ["C", 0.8309, 0.0026, 0.0148], ["C", 0.6653, 0.1704, 0.014], ["C", 0.8315, 0.503, 0.0141], ["C", 0.9986, 0.8359, 0.0138], ["C", 0.9972, 0.3361, 0.0146], ["Si", 0.1666, 0.6674, 0.0581], ["Si", 0.3336, 0.0009, 0.0577], ["Si", 0.1665, 0.1672, 0.0575], ["Si", 0.3331, 0.5002, 0.0575], ["Si", 0.5004, 0.8344, 0.0579], ["Si", 0.4995, 0.3337, 0.0576], ["Si", 0.6663, 0.6672, 0.0578], ["Si", 0.8327, 0.0004, 0.0579], ["Si", 0.6665, 0.1673, 0.0576], ["Si", 0.8328, 0.5003, 0.0577], ["Si", 0.9996, 0.8336, 0.0576], ["Si", 0.9994, 0.3336, 0.0579], ["C", 0.1667, 0.5, 0.0723], ["C", 0.3333, 0.8333, 0.0723], ["C", 0.1667, 1.0, 0.0723], ["C", 0.3333, 0.3333, 0.0723], ["C", 0.5, 0.6667, 0.0723], ["C", 0.5, 0.1667, 0.0723], ["C", 0.6667, 0.5, 0.0723], ["C", 0.8333, 0.8333, 0.0723], ["C", 0.6667, 1.0, 0.0723], ["C", 0.8333, 0.3333, 0.0723], ["C", 0.0, 0.6667, 0.0723], ["C", 0.0, 0.1667, 0.0723], ["Si", 0.1667, 0.5, 0.1159], ["Si", 0.3333, 0.8333, 0.1159], ["Si", 0.1667, 1.0, 0.1159], ["Si", 0.3333, 0.3333, 0.1159], ["Si", 0.5, 0.6667, 0.1159], ["Si", 0.5, 0.1667, 0.1159], ["Si", 0.6667, 0.5, 0.1159], ["Si", 0.8333, 0.8333, 0.1159], ["Si", 0.6667, 1.0, 0.1159], ["Si", 0.8333, 0.3333, 0.1159], ["Si", 0.0, 0.6667, 0.1159], ["Si", 0.0, 0.1667, 0.1159], ["C", 0.1667, 0.6667, 0.1304], ["C", 0.3333, 0.0, 0.1304], ["C", 0.1667, 0.1667, 0.1304], ["C", 0.3333, 0.5, 0.1304], ["C", 0.5, 0.8333, 0.1304], ["C", 0.5, 0.3333, 0.1304], ["C", 0.6667, 0.6667, 0.1304], ["C", 0.8333, 0.0, 0.1304], ["C", 0.6667, 0.1667, 0.1304], ["C", 0.8333, 0.5, 0.1304], ["C", 0.0, 0.8333, 0.1304], ["C", 0.0, 0.3333, 0.1304], ["Si", 0.1667, 0.6667, 0.1738], ["Si", 0.3333, 0.0, 0.1738], ["Si", 0.1667, 0.1667, 0.1738], ["Si", 0.3333, 0.5, 0.1738], ["Si", 0.5, 0.8333, 0.1738], ["Si", 0.5, 0.3333, 0.1738], ["Si", 0.6667, 0.6667, 0.1738], ["Si", 0.8333, 0.0, 0.1738], ["Si", 0.6667, 0.1667, 0.1738], ["Si", 0.8333, 0.5, 0.1738], ["Si", 0.0, 0.8333, 0.1738], ["Si", 0.0, 0.3333, 0.1738], ["C", 1.0, 0.5, 0.1881], ["C", 0.1667, 0.8333, 0.1881], ["C", 0.0, 0.0, 0.1881], ["C", 0.1667, 0.3333, 0.1881], ["C", 0.3333, 0.6667, 0.1881], ["C", 0.3333, 0.1667, 0.1881], ["C", 0.5, 0.5, 0.1881], ["C", 0.6667, 0.8333, 0.1881], ["C", 0.5, 1.0, 0.1881], ["C", 0.6667, 0.3333, 0.1881], ["C", 0.8333, 0.6667, 0.1881], ["C", 0.8333, 0.1667, 0.1881], ["Si", 1.0, 0.5, 0.2317], ["Si", 0.1667, 0.8333, 0.2317], ["Si", 0.0, 0.0, 0.2317], ["Si", 0.1667, 0.3333, 0.2317], ["Si", 0.3333, 0.6667, 0.2317], ["Si", 0.3333, 0.1667, 0.2317], ["Si", 0.5, 0.5, 0.2317], ["Si", 0.6667, 0.8333, 0.2317], ["Si", 0.5, 1.0, 0.2317], ["Si", 0.6667, 0.3333, 0.2317], ["Si", 0.8333, 0.6667, 0.2317], ["Si", 0.8333, 0.1667, 0.2317], ["C", 0.1667, 0.6667, 0.2462], ["C", 0.3333, 0.0, 0.2462], ["C", 0.1667, 0.1667, 0.2462], ["C", 0.3333, 0.5, 0.2462], ["C", 0.5, 0.8333, 0.2462], ["C", 0.5, 0.3333, 0.2462], ["C", 0.6667, 0.6667, 0.2462], ["C", 0.8333, 0.0, 0.2462], ["C", 0.6667, 0.1667, 0.2462], ["C", 0.8333, 0.5, 0.2462], ["C", 0.0, 0.8333, 0.2462], ["C", 0.0, 0.3333, 0.2462], ["H", 0.1667, 0.6667, 0.2708], ["H", 0.3333, 0.0, 0.2708], ["H", 0.1667, 0.1667, 0.2708], ["H", 0.3333, 0.5, 0.2708], ["H", 0.5, 0.8333, 0.2708], ["H", 0.5, 0.3333, 0.2708], ["H", 0.6667, 0.6667, 0.2708], ["H", 0.8333, 0.0, 0.2708], ["H", 0.6667, 0.1667, 0.2708], ["H", 0.8333, 0.5, 0.2708], ["H", 0.0, 0.8333, 0.2708], ["H", 0.0, 0.3333, 0.2708], ["O", 0.1449, 0.3367, 0.9621], ["N", 0.5206, 0.0394, 0.8571], ["Zr", 0.3271, 0.5414, 0.8868], ["Ti", 0.8605, 0.5034, 0.6959], ["N", 0.6548, 0.5041, 0.9097], ["N", 0.2257, 0.741, 0.798], ["Zr", 0.3564, 0.5032, 0.7477], ["Zr", 0.0023, 0.2948, 0.7578], ["Ti", 0.6588, 0.9942, 0.8626], ["Ti", 0.5141, 0.3401, 0.6959], ["Ti", 0.0124, 0.3249, 0.9322], ["O", 0.6727, 0.0055, 0.9081], ["Zr", 0.5029, 0.0612, 0.7561], ["O", 0.5321, 0.4932, 0.7763], ["O", 0.101, 0.3207, 0.828], ["N", 0.6618, 0.8347, 0.9595], ["N", 0.66, 0.3406, 0.9593], ["N", 0.1494, 0.5032, 0.9109], ["O", 0.0057, 0.5153, 0.9624], ["O", 0.554, 0.822, 0.8396], ["O", 0.7922, 0.143, 0.8363], ["Ti", 0.4838, 0.8221, 0.9366], ["O", 0.0288, 0.4754, 0.7784], ["O", 0.9775, 0.1647, 0.9113], ["Ti", 0.3454, 0.0335, 0.6923], ["Ti", 0.1692, 0.068, 0.7751], ["Ti", 0.9494, 0.125, 0.8261], ["O", 0.8238, 0.8361, 0.9107], ["O", 0.4991, 0.9932, 0.7985], ["N", 0.2705, 0.6542, 0.8531], ["O", 0.8325, 0.8325, 0.7236], ["N", 0.3581, 0.1889, 0.6685], ["O", 0.3334, 0.1697, 0.9609], ["Ti", 0.1708, 0.5585, 0.8142], ["Zr", 0.2804, 0.9991, 0.9271], ["Ti", 0.1688, 0.5081, 0.6908], ["O", 0.525, 0.5027, 0.6675], ["O", 0.3354, 0.6685, 0.6673], ["N", 0.8397, 0.5881, 0.7879], ["Zr", 0.018, 0.8488, 0.706], ["O", 0.9956, 0.5435, 0.8397], ["Ti", 0.1093, 0.6888, 0.8683], ["N", 0.6725, 0.6088, 0.8406], ["O", 0.6445, 0.8197, 0.6695], ["O", 0.2338, 0.8732, 0.8535], ["O", 0.3784, 0.3744, 0.9019], ["O", 0.4809, 0.9832, 0.6691], ["N", 0.8595, 0.6763, 0.6723], ["Zr", 0.8395, 0.5258, 0.9306], ["O", 0.5337, 0.6798, 0.7251], ["O", 0.2902, 0.6451, 0.7243], ["O", 0.6812, 0.8087, 0.7813], ["Ti", 0.3692, 0.8496, 0.8332], ["N", 0.323, 0.5266, 0.7944], ["N", 0.5111, 0.6919, 0.9087], ["O", 0.844, 0.3445, 0.9131], ["O", 0.2056, 0.2692, 0.7696], ["O", 0.0032, 0.657, 0.7224], ["Zr", 0.464, 0.8122, 0.7042], ["O", 0.8183, 0.6629, 0.962], ["Ti", 0.7796, 0.9412, 0.7524], ["N", 0.1513, 0.387, 0.7248], ["N", 0.8315, 0.1661, 0.9597], ["N", 0.1746, 0.3578, 0.6674], ["Zr", 0.1548, 0.2141, 0.7008], ["Zr", 0.5416, 0.4259, 0.8651], ["Ti", 0.9638, 0.8872, 0.8805], ["O", 0.3886, 0.4751, 0.8466], ["O", 0.3297, 0.8393, 0.9142], ["O", 0.137, 0.9996, 0.8992], ["Zr", 0.5516, 0.6602, 0.8133], ["Zr", 0.6634, 0.1782, 0.9307], ["O", 0.8222, 0.1621, 0.6663], ["O", 0.5057, 0.0057, 0.9612], ["O", 0.9022, 0.0923, 0.7832], ["O", 0.5074, 0.1821, 0.7159], ["Ti", 0.6747, 0.4593, 0.7646], ["N", 0.935, 0.1194, 0.7235], ["N", 0.6826, 0.4932, 0.7205], ["O", 0.9558, 0.7478, 0.8545], ["O", 0.9004, 0.9844, 0.8555], ["O", 0.6976, 0.3777, 0.8458], ["O", 0.1332, 0.1061, 0.8145], ["O", 0.343, 0.0963, 0.7758], ["O", 0.053, 0.8773, 0.761], ["Ti", 0.8487, 0.013, 0.9367], ["O", 0.175, 0.846, 0.9622], ["O", 0.3751, 0.3532, 0.7186], ["N", 0.0027, 0.5008, 0.67], ["O", 0.9807, 0.002, 0.9624], ["Ti", 0.2734, 0.3295, 0.8141], ["O", 0.3585, 0.9107, 0.725], ["Zr", 0.0502, 0.6831, 0.7699], ["Ti", 0.4914, 0.3534, 0.9335], ["Ti", 0.8289, 0.5733, 0.8312], ["O", 0.0204, 0.0116, 0.6702], ["O", 0.4772, 0.1787, 0.9125], ["Ti", 0.6535, 0.6817, 0.9311], ["O", 0.6854, 0.3578, 0.6683], ["O", 0.4189, 0.2649, 0.8311], ["O", 0.8548, 0.3291, 0.7251], ["O", 0.5069, 0.5047, 0.9614], ["O", 0.1954, 0.0452, 0.7171], ["O", 0.6336, 0.271, 0.777], ["N", 0.6445, 0.9897, 0.7327], ["Ti", 0.1682, 0.6609, 0.9349], ["Ti", 0.7948, 0.1505, 0.7073], ["N", 0.0295, 0.681, 0.9092], ["Zr", 0.6778, 0.6683, 0.6967], ["Zr", 0.5576, 0.1889, 0.8236], ["N", 0.3386, 0.689, 0.9615], ["O", 0.1798, 0.8647, 0.6701]]}, "structure_after_r2scan": {"lattice_angstrom": [[9.228, 5.328, 0.0], [-9.228, 5.328, 0.0], [0.0, 0.0, 43.467]], "sites_fractional": [["Si", 0.9996, 0.4952, 0.6309], ["Si", 0.1683, 0.8356, 0.6322], ["Si", 0.0037, 0.0003, 0.6325], ["Si", 0.1677, 0.3338, 0.6291], ["Si", 0.3327, 0.6635, 0.6297], ["Si", 0.3362, 0.1686, 0.6297], ["Si", 0.503, 0.4983, 0.6292], ["Si", 0.6644, 0.8308, 0.6311], ["Si", 0.4973, 0.9953, 0.6307], ["Si", 0.6692, 0.3346, 0.6294], ["Si", 0.8391, 0.6686, 0.6308], ["Si", 0.8331, 0.1648, 0.6303], ["C", 0.1664, 0.6668, 0.6172], ["C", 0.3336, 0.999, 0.6162], ["C", 0.1672, 0.1656, 0.6161], ["C", 0.3366, 0.5003, 0.6154], ["C", 0.4997, 0.8314, 0.6162], ["C", 0.5025, 0.3332, 0.6149], ["C", 0.67, 0.6674, 0.6164], ["C", 0.8341, 0.9972, 0.6175], ["C", 0.665, 0.1642, 0.6167], ["C", 0.8361, 0.5008, 0.6158], ["C", 0.0033, 0.835, 0.6168], ["C", 0.999, 0.3308, 0.6153], ["Si", 0.1663, 0.667, 0.5731], ["Si", 0.333, 0.9995, 0.5727], ["Si", 0.1663, 0.166, 0.5727], ["Si", 0.334, 0.5001, 0.5723], ["Si", 0.5, 0.833, 0.5726], ["Si", 0.5003, 0.3332, 0.5721], ["Si", 0.6676, 0.667, 0.5727], ["Si", 0.8338, 0.9992, 0.5733], ["Si", 0.6659, 0.166, 0.5728], ["Si", 0.834, 0.5004, 0.5725], ["Si", 0.0008, 0.8338, 0.573], ["Si", 0.9995, 0.3328, 0.5724], ["C", 0.1667, 0.5, 0.5582], ["C", 0.3333, 0.8333, 0.5582], ["C", 0.1667, 1.0, 0.5582], ["C", 0.3333, 0.3333, 0.5582], ["C", 0.5, 0.6667, 0.5582], ["C", 0.5, 0.1667, 0.5582], ["C", 0.6667, 0.5, 0.5582], ["C", 0.8333, 0.8333, 0.5582], ["C", 0.6667, 1.0, 0.5582], ["C", 0.8333, 0.3333, 0.5582], ["C", 0.0, 0.6667, 0.5582], ["C", 0.0, 0.1667, 0.5582], ["Si", 0.1667, 0.5, 0.5146], ["Si", 0.3333, 0.8333, 0.5146], ["Si", 0.1667, 1.0, 0.5146], ["Si", 0.3333, 0.3333, 0.5146], ["Si", 0.5, 0.6667, 0.5146], ["Si", 0.5, 0.1667, 0.5146], ["Si", 0.6667, 0.5, 0.5146], ["Si", 0.8333, 0.8333, 0.5146], ["Si", 0.6667, 1.0, 0.5146], ["Si", 0.8333, 0.3333, 0.5146], ["Si", 0.0, 0.6667, 0.5146], ["Si", 0.0, 0.1667, 0.5146], ["C", 0.1667, 0.6667, 0.5001], ["C", 0.3333, 0.0, 0.5001], ["C", 0.1667, 0.1667, 0.5001], ["C", 0.3333, 0.5, 0.5001], ["C", 0.5, 0.8333, 0.5001], ["C", 0.5, 0.3333, 0.5001], ["C", 0.6667, 0.6667, 0.5001], ["C", 0.8333, 0.0, 0.5001], ["C", 0.6667, 0.1667, 0.5001], ["C", 0.8333, 0.5, 0.5001], ["C", 0.0, 0.8333, 0.5001], ["C", 0.0, 0.3333, 0.5001], ["Si", 0.1667, 0.6667, 0.4567], ["Si", 0.3333, 0.0, 0.4567], ["Si", 0.1667, 0.1667, 0.4567], ["Si", 0.3333, 0.5, 0.4567], ["Si", 0.5, 0.8333, 0.4567], ["Si", 0.5, 0.3333, 0.4567], ["Si", 0.6667, 0.6667, 0.4567], ["Si", 0.8333, 0.0, 0.4567], ["Si", 0.6667, 0.1667, 0.4567], ["Si", 0.8333, 0.5, 0.4567], ["Si", 0.0, 0.8333, 0.4567], ["Si", 0.0, 0.3333, 0.4567], ["C", 1.0, 0.5, 0.4423], ["C", 0.1667, 0.8333, 0.4423], ["C", 0.0, 0.0, 0.4423], ["C", 0.1667, 0.3333, 0.4423], ["C", 0.3333, 0.6667, 0.4423], ["C", 0.3333, 0.1667, 0.4423], ["C", 0.5, 0.5, 0.4423], ["C", 0.6667, 0.8333, 0.4423], ["C", 0.5, 1.0, 0.4423], ["C", 0.6667, 0.3333, 0.4423], ["C", 0.8333, 0.6667, 0.4423], ["C", 0.8333, 0.1667, 0.4423], ["Si", 1.0, 0.5, 0.3988], ["Si", 0.1667, 0.8333, 0.3988], ["Si", 0.0, 0.0, 0.3988], ["Si", 0.1667, 0.3333, 0.3988], ["Si", 0.3333, 0.6667, 0.3988], ["Si", 0.3333, 0.1667, 0.3988], ["Si", 0.5, 0.5, 0.3988], ["Si", 0.6667, 0.8333, 0.3988], ["Si", 0.5, 1.0, 0.3988], ["Si", 0.6667, 0.3333, 0.3988], ["Si", 0.8333, 0.6667, 0.3988], ["Si", 0.8333, 0.1667, 0.3988], ["C", 0.1667, 0.6667, 0.3842], ["C", 0.3333, 0.0, 0.3842], ["C", 0.1667, 0.1667, 0.3842], ["C", 0.3333, 0.5, 0.3842], ["C", 0.5, 0.8333, 0.3842], ["C", 0.5, 0.3333, 0.3842], ["C", 0.6667, 0.6667, 0.3842], ["C", 0.8333, 0.0, 0.3842], ["C", 0.6667, 0.1667, 0.3842], ["C", 0.8333, 0.5, 0.3842], ["C", 0.0, 0.8333, 0.3842], ["C", 0.0, 0.3333, 0.3842], ["H", 0.1667, 0.6667, 0.3596], ["H", 0.3333, 0.0, 0.3596], ["H", 0.1667, 0.1667, 0.3596], ["H", 0.3333, 0.5, 0.3596], ["H", 0.5, 0.8333, 0.3596], ["H", 0.5, 0.3333, 0.3596], ["H", 0.6667, 0.6667, 0.3596], ["H", 0.8333, 0.0, 0.3596], ["H", 0.6667, 0.1667, 0.3596], ["H", 0.8333, 0.5, 0.3596], ["H", 0.0, 0.8333, 0.3596], ["H", 0.0, 0.3333, 0.3596], ["Si", 0.9994, 0.5012, 0.0014], ["Si", 0.167, 0.8348, 0.0008], ["Si", 0.9967, 1.0, 0.0001], ["Si", 0.1625, 0.3341, 0.999], ["Si", 0.3329, 0.6681, 0.0005], ["Si", 0.332, 0.1671, 0.9999], ["Si", 0.4992, 0.5006, 0.0003], ["Si", 0.6658, 0.8333, 0.9992], ["Si", 0.5001, 0.0005, 0.0], ["Si", 0.6642, 0.3332, 0.9991], ["Si", 0.8297, 0.6665, 0.0002], ["Si", 0.832, 0.1656, 0.9991], ["C", 0.1657, 0.6676, 0.0151], ["C", 0.3338, 0.0016, 0.0144], ["C", 0.1652, 0.1674, 0.0134], ["C", 0.3316, 0.4993, 0.0138], ["C", 0.5006, 0.8349, 0.0145], ["C", 0.4981, 0.3335, 0.0143], ["C", 0.6648, 0.6672, 0.0146], ["C", 0.8314, 0.9998, 0.0145], ["C", 0.6661, 0.1672, 0.0139], ["C", 0.8316, 0.5003, 0.0143], ["C", 0.9986, 0.8336, 0.0138], ["C", 0.9973, 0.3332, 0.0144], ["Si", 0.1665, 0.6668, 0.0582], ["Si", 0.3337, 0.0004, 0.0579], ["Si", 0.1664, 0.1669, 0.0575], ["Si", 0.3329, 0.4996, 0.0576], ["Si", 0.5005, 0.8338, 0.0578], ["Si", 0.4996, 0.3332, 0.0578], ["Si", 0.6662, 0.6669, 0.0579], ["Si", 0.8325, 0.9999, 0.0578], ["Si", 0.6667, 0.1667, 0.0575], ["Si", 0.8327, 0.4997, 0.0578], ["Si", 0.9995, 0.8332, 0.0577], ["Si", 0.9992, 0.3329, 0.0578], ["C", 0.1667, 0.5, 0.0723], ["C", 0.3333, 0.8333, 0.0723], ["C", 0.1667, 1.0, 0.0723], ["C", 0.3333, 0.3333, 0.0723], ["C", 0.5, 0.6667, 0.0723], ["C", 0.5, 0.1667, 0.0723], ["C", 0.6667, 0.5, 0.0723], ["C", 0.8333, 0.8333, 0.0723], ["C", 0.6667, 1.0, 0.0723], ["C", 0.8333, 0.3333, 0.0723], ["C", 0.0, 0.6667, 0.0723], ["C", 0.0, 0.1667, 0.0723], ["Si", 0.1667, 0.5, 0.1159], ["Si", 0.3333, 0.8333, 0.1159], ["Si", 0.1667, 1.0, 0.1159], ["Si", 0.3333, 0.3333, 0.1159], ["Si", 0.5, 0.6667, 0.1159], ["Si", 0.5, 0.1667, 0.1159], ["Si", 0.6667, 0.5, 0.1159], ["Si", 0.8333, 0.8333, 0.1159], ["Si", 0.6667, 1.0, 0.1159], ["Si", 0.8333, 0.3333, 0.1159], ["Si", 0.0, 0.6667, 0.1159], ["Si", 0.0, 0.1667, 0.1159], ["C", 0.1667, 0.6667, 0.1304], ["C", 0.3333, 0.0, 0.1304], ["C", 0.1667, 0.1667, 0.1304], ["C", 0.3333, 0.5, 0.1304], ["C", 0.5, 0.8333, 0.1304], ["C", 0.5, 0.3333, 0.1304], ["C", 0.6667, 0.6667, 0.1304], ["C", 0.8333, 0.0, 0.1304], ["C", 0.6667, 0.1667, 0.1304], ["C", 0.8333, 0.5, 0.1304], ["C", 0.0, 0.8333, 0.1304], ["C", 0.0, 0.3333, 0.1304], ["Si", 0.1667, 0.6667, 0.1738], ["Si", 0.3333, 0.0, 0.1738], ["Si", 0.1667, 0.1667, 0.1738], ["Si", 0.3333, 0.5, 0.1738], ["Si", 0.5, 0.8333, 0.1738], ["Si", 0.5, 0.3333, 0.1738], ["Si", 0.6667, 0.6667, 0.1738], ["Si", 0.8333, 0.0, 0.1738], ["Si", 0.6667, 0.1667, 0.1738], ["Si", 0.8333, 0.5, 0.1738], ["Si", 0.0, 0.8333, 0.1738], ["Si", 0.0, 0.3333, 0.1738], ["C", 1.0, 0.5, 0.1881], ["C", 0.1667, 0.8333, 0.1881], ["C", 0.0, 0.0, 0.1881], ["C", 0.1667, 0.3333, 0.1881], ["C", 0.3333, 0.6667, 0.1881], ["C", 0.3333, 0.1667, 0.1881], ["C", 0.5, 0.5, 0.1881], ["C", 0.6667, 0.8333, 0.1881], ["C", 0.5, 1.0, 0.1881], ["C", 0.6667, 0.3333, 0.1881], ["C", 0.8333, 0.6667, 0.1881], ["C", 0.8333, 0.1667, 0.1881], ["Si", 1.0, 0.5, 0.2317], ["Si", 0.1667, 0.8333, 0.2317], ["Si", 0.0, 0.0, 0.2317], ["Si", 0.1667, 0.3333, 0.2317], ["Si", 0.3333, 0.6667, 0.2317], ["Si", 0.3333, 0.1667, 0.2317], ["Si", 0.5, 0.5, 0.2317], ["Si", 0.6667, 0.8333, 0.2317], ["Si", 0.5, 1.0, 0.2317], ["Si", 0.6667, 0.3333, 0.2317], ["Si", 0.8333, 0.6667, 0.2317], ["Si", 0.8333, 0.1667, 0.2317], ["C", 0.1667, 0.6667, 0.2462], ["C", 0.3333, 0.0, 0.2462], ["C", 0.1667, 0.1667, 0.2462], ["C", 0.3333, 0.5, 0.2462], ["C", 0.5, 0.8333, 0.2462], ["C", 0.5, 0.3333, 0.2462], ["C", 0.6667, 0.6667, 0.2462], ["C", 0.8333, 0.0, 0.2462], ["C", 0.6667, 0.1667, 0.2462], ["C", 0.8333, 0.5, 0.2462], ["C", 0.0, 0.8333, 0.2462], ["C", 0.0, 0.3333, 0.2462], ["H", 0.1667, 0.6667, 0.2708], ["H", 0.3333, 0.0, 0.2708], ["H", 0.1667, 0.1667, 0.2708], ["H", 0.3333, 0.5, 0.2708], ["H", 0.5, 0.8333, 0.2708], ["H", 0.5, 0.3333, 0.2708], ["H", 0.6667, 0.6667, 0.2708], ["H", 0.8333, 0.0, 0.2708], ["H", 0.6667, 0.1667, 0.2708], ["H", 0.8333, 0.5, 0.2708], ["H", 0.0, 0.8333, 0.2708], ["H", 0.0, 0.3333, 0.2708], ["O", 0.1446, 0.3351, 0.9617], ["N", 0.4804, 0.9952, 0.8519], ["Zr", 0.3238, 0.5189, 0.8891], ["Ti", 0.8484, 0.5126, 0.691], ["N", 0.6493, 0.4951, 0.9107], ["N", 0.206, 0.7053, 0.8015], ["Zr", 0.3366, 0.4793, 0.7486], ["Zr", 0.9877, 0.2469, 0.7612], ["Ti", 0.6161, 0.9457, 0.8629], ["Ti", 0.5081, 0.332, 0.6949], ["Ti", 0.0069, 0.3168, 0.9327], ["O", 0.6539, 0.9898, 0.9076], ["Zr", 0.5596, 0.0775, 0.7515], ["O", 0.5238, 0.4847, 0.7746], ["O", 0.0787, 0.263, 0.8263], ["N", 0.665, 0.8305, 0.9589], ["N", 0.66, 0.3328, 0.9596], ["N", 0.1386, 0.5018, 0.9093], ["O", 0.0046, 0.5087, 0.9629], ["O", 0.5156, 0.7704, 0.8427], ["O", 0.7923, 0.056, 0.8442], ["Ti", 0.4858, 0.8124, 0.9368], ["O", 0.0217, 0.4421, 0.7776], ["O", 0.9767, 0.1611, 0.9108], ["Ti", 0.349, 0.0241, 0.6928], ["Ti", 0.194, 0.0434, 0.7715], ["Ti", 0.948, 0.0552, 0.8278], ["O", 0.8326, 0.8264, 0.9103], ["O", 0.5919, 0.0313, 0.7923], ["N", 0.2405, 0.6062, 0.8546], ["O", 0.8213, 0.7947, 0.7276], ["N", 0.3498, 0.1786, 0.6691], ["O", 0.3373, 0.1666, 0.9616], ["Ti", 0.1457, 0.5129, 0.815], ["Zr", 0.2912, 0.9953, 0.9288], ["Ti", 0.1544, 0.4863, 0.6916], ["O", 0.5187, 0.4957, 0.6671], ["O", 0.3237, 0.653, 0.6678], ["N", 0.8422, 0.5734, 0.7878], ["Zr", 0.0164, 0.8416, 0.7079], ["O", 0.9685, 0.4743, 0.8394], ["Ti", 0.0647, 0.5991, 0.8733], ["N", 0.6481, 0.5566, 0.8393], ["O", 0.6447, 0.8133, 0.6692], ["O", 0.1655, 0.801, 0.8593], ["O", 0.3693, 0.3567, 0.9041], ["O", 0.4747, 0.9717, 0.6688], ["N", 0.8522, 0.6731, 0.6713], ["Zr", 0.8335, 0.5168, 0.9321], ["O", 0.5098, 0.6474, 0.724], ["O", 0.2692, 0.6268, 0.7266], ["O", 0.6506, 0.7742, 0.7832], ["Ti", 0.3121, 0.7968, 0.8389], ["N", 0.3049, 0.491, 0.7962], ["N", 0.5088, 0.6824, 0.9093], ["O", 0.8423, 0.341, 0.9126], ["O", 0.2096, 0.2442, 0.7688], ["O", 0.9892, 0.6397, 0.7207], ["Zr", 0.4456, 0.7897, 0.7048], ["O", 0.8152, 0.6574, 0.9625], ["Ti", 0.7659, 0.8994, 0.7557], ["N", 0.1278, 0.3594, 0.7258], ["N", 0.8329, 0.16, 0.9589], ["N", 0.1692, 0.3449, 0.6679], ["Zr", 0.1565, 0.2002, 0.7007], ["Zr", 0.5173, 0.3812, 0.8654], ["Ti", 0.9848, 0.8282, 0.8842], ["O", 0.3678, 0.4397, 0.8488], ["O", 0.3332, 0.8323, 0.9152], ["O", 0.1419, 0.9827, 0.9021], ["Zr", 0.5278, 0.6196, 0.8148], ["Zr", 0.665, 0.1695, 0.9304], ["O", 0.8235, 0.158, 0.6675], ["O", 0.5048, 0.0018, 0.9614], ["O", 0.8898, 0.0427, 0.7851], ["O", 0.5066, 0.1782, 0.7147], ["Ti", 0.6726, 0.4607, 0.7634], ["N", 0.9442, 0.0808, 0.7254], ["N", 0.6818, 0.4839, 0.7184], ["O", 0.8993, 0.6399, 0.8639], ["O", 0.9464, 0.9154, 0.8517], ["O", 0.6663, 0.3242, 0.8452], ["O", 0.1358, 0.0649, 0.8093], ["O", 0.3649, 0.0593, 0.779], ["O", 0.0677, 0.8535, 0.759], ["Ti", 0.8562, 0.0017, 0.935], ["O", 0.1771, 0.84, 0.9631], ["O", 0.3694, 0.3426, 0.7185], ["N", 0.9958, 0.4857, 0.6707], ["O", 0.9826, 0.9985, 0.9624], ["Ti", 0.2569, 0.2906, 0.8133], ["O", 0.3756, 0.9121, 0.7257], ["Zr", 0.0431, 0.6493, 0.7684], ["Ti", 0.4938, 0.3483, 0.9354], ["Ti", 0.804, 0.5181, 0.8313], ["O", 0.0181, 0.0014, 0.6705], ["O", 0.4823, 0.1754, 0.9118], ["Ti", 0.6591, 0.6759, 0.9301], ["O", 0.6779, 0.3528, 0.6672], ["O", 0.3936, 0.2358, 0.8295], ["O", 0.8009, 0.2256, 0.7379], ["O", 0.5067, 0.4993, 0.962], ["O", 0.2005, 0.0352, 0.7191], ["O", 0.6239, 0.2798, 0.7757], ["N", 0.6433, 0.9429, 0.7291], ["Ti", 0.1695, 0.6598, 0.9363], ["Ti", 0.8016, 0.1012, 0.7078], ["N", 0.0275, 0.6813, 0.9126], ["Zr", 0.6648, 0.662, 0.6967], ["Zr", 0.528, 0.151, 0.8177], ["N", 0.3358, 0.6809, 0.9616], ["O", 0.176, 0.8566, 0.6709]]}, "definitions": "The barrier for holes is the channel's valence edge less the insulator's, and that for electrons is the insulator's conduction edge less the channel's. By our own rule, the glass's valence edge passes over one filled level for every 20 anions, which in oxides usually puts it 0.2 to 0.7 eV under the highest, and with nitrogen can put it further. Its conduction edge passes over up to as many empty levels that are spread over fewer than ten atoms.", "run_times": ["r²SCAN and HSE06 on the channel's crystal (8 atoms): 8 s on 16 vCPUs (Intel Xeon).", "melt, quench and vibrations of the glass with PET-MAD, 6 runs (104 atoms): 2,032 to 2,480 s each on 4 vCPUs (AMD EPYC).", "r²SCAN relaxation of the glass in the DFT code, 6 runs (104 atoms): 217 to 695 s each on 16 vCPUs (Intel Xeon).", "levels of the glass in the DFT code, once with HSE06 and twice with dielectric-dependent PBE0, 6 runs (104 atoms): 443 to 701 s each on 16 vCPUs (Intel Xeon).", "melt and quench of the insulator on the channel with PET-MAD, 10 runs (280 atoms): 1,261 to 2,161 s each on 16 vCPUs (AMD EPYC).", "r²SCAN relaxation of the stack in the DFT code, 10 runs (376 atoms): 255 to 685 s each on 16 vCPUs (Intel Xeon)."]}